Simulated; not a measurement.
{"formula": "Ca3Ag2Al7", "space_group": "R-3m", "property": "Bader charges", "method": {"name": "r²SCAN, with Bader's analysis of the density", "program": "our DFT code", "known_error": "In our tests on over 100 crystals, our DFT code's and VASP's mean charges of an element differed by 0.01 e in the median, and by about 0.3 e at most, in perchlorates, where our DFT code's match a calculation with all the electrons."}, "notes": ["Sites are numbered by element in the order of the structure's list, and are given only where an element's atoms differ by 0.05 e or more.", "A Bader charge is not an oxidation state: in a salt it's usually smaller, and in an alloy it also counts how the atoms share the space.", "Our own script averages the atoms' charges, and gives any maximum of the density on a bond between two like atoms of a non-metal or metalloid to those atoms.", "Electrons between the atoms, as in an electride, count as an atom's unless the density has a maximum there."], "values": {"mean_charges_e": {"Ca": 1.31, "Ag": -1.42, "Al": -0.16}, "charges_of_unlike_sites_e": {"Ca1": 1.4, "Ca2": 1.27, "Al1": -0.36, "Al2": -0.12}, "mean_basin_volumes_Å3": {"Ca": 14.5, "Ag": 25.8, "Al": 21.0}}, "structure": {"cell": {"a": 5.602, "c": 26.72}, "sites": [["Ca", "3a", 0, 0, 0], ["Ca", "6c", 0, 0, 0.1435], ["Ag", "6c", 0, 0, 0.3355], ["Al", "3b", 0, 0, 0.5], ["Al", "18h", 0.1694, 0.8306, 0.4152]], "relaxed_in": "r²SCAN", "starting_structure": "a measured one from the Crystallography Open Database"}, "ground_state": {"method": "r²SCAN", "program": "our DFT code", "energy_above_hull_meV_per_atom": 0, "magnetic_order": "none"}, "run_times": {"this_property": ["Our DFT code, r²SCAN single point with Bader charges (12 atoms, 392 k-points): 28 s on 4 vCPUs (Intel Xeon)."]}}